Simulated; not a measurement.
{"formula": "NaMoSbO5", "space_group": "P2_1/c", "property": "orbital make-up of the electronic states", "method": {"name": "r²SCAN, with Löwdin's projections of the states", "program": "our DFT code", "known_error": "In our tests on 61 crystals, our DFT code and VASP agreed within 0.05 eV on a centre and 1 point on a share nine times in ten, but another choice of orbitals often changes a share by 10 to 60% of itself, and typically moves a centre by 0.1 eV, or by 0.3 for an early metal's d and 0.7 for a metal's p."}, "notes": ["Our DFT code projects the states on free atoms' orbitals, made orthogonal by Löwdin's method, and our own script averages over energy, so counts and shares are approximate.", "A shell's centre is the mean energy of the middle 80% of its filled states, over all its element's atoms, and its marks are the means around their 10% and 90% points. Its count includes its share of the bonds, so a formally empty shell has one too.", "What a shell has below the lowest energy that is counted, as in the 2s bands of N, O and F, is left out, so its count can be short.", "Energies are from the valence-band top, and states are counted down to −12 eV, or −17 for Sb 5s. A shell may have gaps between its marks, so its centre is a mean and needn't be a level. Weight in a distant band can pull a mark far out, and the centre too.", "The shares of the highest filled and the lowest empty state are means over any states that are degenerate with them. Those within 0.3 eV can differ, since a flatter band nearby can outweigh that state.", "The rest of the states lies in shells that aren't named, such as most elements' outer s, or in no orbital, as between the atoms. Most metals' empty p shells aren't projected on, so their neighbours' counts and shares take in part of that weight.", "These states are calculated without spin–orbit coupling, which would split Sb 5p.", "The remaining notes are on the crystal's structure and ground state.", "In a wide-gap oxide of Ti, V, Nb, Ta, Mo or W, the gap in r²SCAN is typically 0 to 15% below the measured edge of absorption, by our tests."], "values": {"filled_shells": {"Mo 4d": {"electrons_per_atom": 3.4, "centre_eV": -4.15, "lower_mark_eV": -5.2, "upper_mark_eV": -3.0}, "Sb 5s": {"electrons_per_atom": 1.5, "centre_eV": -5.45, "lower_mark_eV": -8.9, "upper_mark_eV": -0.2}, "Sb 5p": {"electrons_per_atom": 1.5, "centre_eV": -3.22, "lower_mark_eV": -5.5, "upper_mark_eV": -0.2}, "O 2p": {"electrons_per_atom": 4.9, "centre_eV": -2.56, "lower_mark_eV": -5.0, "upper_mark_eV": -1.0}}, "shares_within_0.3_eV_of_the_valence_band_top_percent": {"O 2p": 56, "Sb 5s": 22, "Sb 5p": 18, "Mo 4d": 2, "the rest": 3}, "shares_within_0.3_eV_of_the_conduction_band_bottom_percent": {"Mo 4d": 52, "O 2p": 31, "Sb 5p": 9, "the rest": 8}, "shares_of_the_highest_filled_state_percent": {"O 2p": 53, "Sb 5s": 24, "Sb 5p": 18, "Mo 4d": 2, "the rest": 3}, "shares_of_the_lowest_empty_state_percent": {"Mo 4d": 49, "O 2p": 28, "Sb 5p": 12, "the rest": 11}}, "structure": {"cell": {"a": 8.567, "b": 10.89, "c": 5.636, "beta": 102.42}, "sites": [["Na", "4e", 0.0854, 0.1401, 0.0307], ["Mo", "4e", 0.2002, 0.5926, 0.0597], ["Sb", "4e", 0.4513, 0.1609, 0.8275], ["O", "4e", 0.0634, 0.6846, 0.1646], ["O", "4e", 0.1243, 0.5455, 0.7625], ["O", "4e", 0.2452, 0.0425, 0.7512], ["O", "4e", 0.3374, 0.2368, 0.0587], ["O", "4e", 0.3852, 0.6726, 0.0748]], "relaxed_in": "r²SCAN", "starting_structure": "a measured one from the Crystallography Open Database"}, "ground_state": {"method": "r²SCAN", "program": "our DFT code", "energy_above_hull_meV_per_atom": 0, "magnetic_order": "none"}, "run_times": {"this_property": ["Our DFT code, r²SCAN single point with density of states (32 atoms, 45 k-points, 350-point k-mesh for the density of states): 75 s on 16 vCPUs (AMD EPYC)."]}}